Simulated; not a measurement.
{"formula": "BaCeO3", "space_group": "Pnma", "property": "spin–orbit splittings at the band edges", "method": {"name": "r²SCAN with spin–orbit coupling", "program": "dft", "known_error": "In our tests on 11 semiconductors with no atom heavier than tellurium, r²SCAN's split-off energies were typically 5% under the measured ones (in Carrier and Wei, arXiv:cond-mat/0403409), while its gaps are usually too narrow, and its spin splittings have had only one test against measurement (Sakano et al., arXiv:1205.3005)."}, "notes": ["The bands, and so the gap, were made self-consistent with spin–orbit coupling, with no atom moved.", "The crystal has an inversion, which with time reversal keeps every level twofold, so no band's spins are split.", "The remaining notes are on the crystal's structure and ground state.", "The gap in r²SCAN is typically 20 to 30% too narrow, by our tests."], "caution": "Some of these results are doubtful; see the notes after them.", "structure": {"cell": {"a": 6.238, "b": 8.799, "c": 6.249}, "sites": [["Ba", "4c", 0.0228, 0.25, 0.4927], ["Ce", "4a", 0, 0, 0], ["O", "4c", 0.4827, 0.25, 0.5789], ["O", "8d", 0.2215, 0.5427, 0.7224]], "relaxed_in": "r²SCAN", "starting_structure": "a measured one from the Crystallography Open Database"}, "values": {"r²SCAN_gap_without_the_coupling_eV": 2.51, "r²SCAN_gap_with_the_coupling_eV": 2.28, "valence_top_at": "Γ", "conduction_bottom_at": "Γ", "valence_spin_splitting_meV": 0, "valence_spin_splitting_coefficient_α_eV_Å": 0, "conduction_spin_splitting_meV": 0, "conduction_spin_splitting_coefficient_α_eV_Å": 0}, "measured": ["Measured: optical gap 3.1 eV (powder, onset of absorption edge, air-annealed, optical transmission).", "Measured: optical gap 4.1 eV (at an unstated temperature, by optical absorption spectroscopy)."], "ground_state": {"method": "r²SCAN", "program": "dft", "energy_above_hull_meV_per_atom": 0, "magnetic_order": "none"}, "notes_on_the_results": {"notes": ["Without the coupling, the valence edge at Γ has three levels within 92 meV. With it, the second pair of levels there lies 72 meV lower than the first, and the third 213 meV lower. The closest fit to one threefold level has a split-off energy of 164 meV. That doesn't count as a value, since without the coupling another level lies only 47 meV beyond them, and may be among those pairs.", "Without the coupling, the conduction edge isn't a threefold level that lies clear of the other bands, so it gets no split-off energy."]}, "run_times": {"this_property": ["r²SCAN+SOC single point with band energies (20 atoms, 36 k-points, with a search for the band edges over many further k-points): 25 s on 16 vCPUs (AMD EPYC)."]}}